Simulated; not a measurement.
{"formula": "PdIrTe4", "space_group": "P2/m", "property": "one free layer's structure and bands, and the energy to peel it off the crystal", "method": {"name": "r²SCAN+rVV10", "program": "dft", "known_error": "In our tests its exfoliation energies lay within the wide scatter of measurements for three crystals and 35% under the one measurement for a fourth, and of gapless layers only graphene has been compared, whose work function it put 0.3 eV too low."}, "notes": ["Energies are for each Å² that the layer has in the crystal.", "The layer's values leave out spin–orbit coupling.", "The shortest contact between the crystal's layers is Te–Te.", "The layer was relaxed with about 14 Å of vacuum between its images, keeping its symmetry, and wasn't tested for distortions or unstable vibrations. Its cell is converged to about 0.3% by its stress, with any steps made between relaxations in fixed cells.", "The space group and the ground state are the bulk crystal's, as are the sizes of the errors in the later notes, though their warnings about the method hold for the layer too."], "caution": "The crystal's structure or ground state is in some doubt; see the notes after the results.", "values": {"exfoliation_energy_meV_per_Å2": 44.1, "exfoliation_energy_meV_per_atom": 205, "layer_band_gap_eV": 0.0, "layer_states_at_fermi_level_per_eV_per_atom": 0.5, "layer_work_function_eV": 5.06, "layer_magnetic_order": "none", "layer_thickness_between_outermost_nuclei_Å": 2.95, "layer_strain_when_freed_percent": {"least": -4.1, "greatest": -3.9}, "layer_spacing_in_the_crystal_Å": 5.29, "shortest_contact_between_layers_Å": 3.24}, "structure": {"free_layer": {"layer_group_in_its_standard_setting": "p2/m11", "cell": {"a": 3.856, "b": 6.666, "gamma": 90.0}, "columns": ["element", "x", "y", "height_Å"], "atoms": [["Pd", 0.0, 0.0, 0.0], ["Ir", 0.5, 0.5, 0.0], ["Te", 0.0, 0.6606, -1.476], ["Te", 0.5, 0.1708, -1.47], ["Te", 0.5, 0.8292, 1.47], ["Te", 0.0, 0.3394, 1.476]], "relaxed_in": "r²SCAN+rVV10"}, "bulk_crystal": {"cell": {"a": 5.288, "b": 4.011, "c": 8.646, "beta": 126.52}, "sites": [["Pd", "1a", 0, 0, 0], ["Ir", "1h", 0.5, 0.5, 0.5], ["Te", "2m", 0.0891, 0, 0.3502], ["Te", "2n", 0.4162, 0.5, 0.1667]], "relaxed_in": "r²SCAN+rVV10", "starting_structure": "a calculated one from the Alexandria database"}}, "ground_state": {"method": "r²SCAN+rVV10", "program": "dft", "energy_above_hull_meV_per_atom": 1, "magnetic_order": "none"}, "notes_on_the_results": {"notes": ["The remaining notes are on the crystal's structure and ground state.", "The crystal's relaxation moved far from the starting structure."]}, "run_times": {"this_property": ["r²SCAN+rVV10 single point, 15 runs (6 atoms): from 11 s to 30 s (both of those: 1,456 k-points) on 16 vCPUs, summing to 5.2 min.", "r²SCAN+rVV10 single point, 2 runs (6 atoms, cell with vacuum): 25 s (112 k-points) and 63 s (135 k-points) on 4 vCPUs.", "r²SCAN+rVV10 relaxation in a fixed cell, 8 runs (6 atoms, 112 k-points, cell with vacuum): from 12 s to 18 s (both of those: 5 steps) on 16 vCPUs (AMD EPYC), summing to 1.9 min.", "r²SCAN+rVV10 single point with band energies (6 atoms, 135 k-points, bands at 169 k-points, cell with vacuum): 12 s on 16 vCPUs (AMD EPYC).", "Together these used 2.0 vCPU-hours."]}}